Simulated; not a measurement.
{"material": "amorphous SiO₂/largely crystalline HfO₂ with an oxide layer of U, at 3.6×10¹⁴ cations/cm²", "family": "thinner and thicker dipole layers between amorphous silica and largely crystalline hafnia", "design": {"dopant": "U", "codopant": null, "share": 50, "cations": 4}, "added_cations_1e14_per_cm2": {"U": 3.63}, "method": "Learned potentials made this structure. NEP89 quenched the two films, and PET-MAD relaxed them, and then, with every mass set to 25 u, melted the middle of the stack at 5000 K, held it at 3200 K for 4.5 ps, cooled it to 1400 K in 9 ps and then to 100 K, and relaxed it. r²SCAN at 500 eV (PAW, Γ point, dipole correction) then relaxed it for up to 12 steps, towards 0.12 eV/Å. Atoms tagged 0 stayed where the potentials put them, and those tagged 2 moved as one body. The undoped stacks' and crystalline oxides' values were calculated beforehand in the DFT code, with the same PAW files. A threshold shift is the vacuum step of a blank, which is the same stack with a layer of HfO₂, less this stack's. The blank's layer has as many cations as this one. What HSE06 adds to the blank is taken from a blank with eight. No cell was tested for whether bonds still join the silica to the hafnia.", "check_against_measurements": "At this dose the method failed its check. With La, Al and Y, mean shifts from the blank were 0.165 V off, where predicting no shift gives 0.166, though the three came out in the measured order. From the stack with no layer, which wasn't the check's zero, they were 0.05 V off. The measured values were interpolated or scaled from other doses, and the other elements and quantities are unchecked at this one. No measured shift was compared for U.", "limits": "There is no silicon channel, gate metal or fixed charge, and the layer was put at the interface by hand. The potentials have no explicit long-range electrostatics. PET-MAD's energies favour large dipoles more than r²SCAN's do, so it probably exaggerates differences between layers. The slab's free faces can set its gap. The melt's height is fixed by an assumed volume for each oxide, which the added thickness mostly repeats.", "note": "This is one small glass. Its step scatters from glass to glass by 0.6 to 1.2 V, depending on the layer, so only the mean of many is a prediction. A state's shares are as the DFT code divides it among the atoms, and another division would give other shares.", "zero_of_the_shifts": "The blank only adds HfO₂ to HfO₂, which should shift nothing, yet its vacuum step lies 0.21 ± 0.05 V from that of the stack with no layer, for an unknown cause. So the zero of these shifts is unsure by about that much, and those from the blank were mostly more negative than the measured ones.", "threshold_shift_of_all_cells_V": {"mean": -0.295, "standard_error": 0.068, "cells": 122, "mean_from_the_stack_with_no_layer": -0.094}, "r2SCAN": {"vacuum_step_hafnia_less_silica_eV": -1.331, "slab_gap_eV": 1.658, "highest_filled_state_shares": {"Si": 0.0, "O": 0.94, "Hf": 0.04, "U": 0.02}, "lowest_empty_state_shares": {"Si": 0.0, "O": 0.1, "Hf": 0.0, "U": 0.9}, "threshold_shift_V": -0.641, "largest_force_left_eV_per_angstrom": 1.702, "dopants": {"U": {"effective_coordination_number": 5.35, "oxygen_bond_angstrom": 2.065, "share_of_its_oxygens_on_Si": 0.35, "share_of_its_oxygens_on_Hf": 0.65}}, "Si_O_Si_bridges": 41, "oxygens_on_one_Si": 14, "O_O_bonds": 0}, "structure_from_the_learned_potentials": {"cell_angstrom": [10.5, 10.5, 29.0], "elements": "Si O O O O O Si Si Si O O Si O O O O Si O Si O O Si Si O O O Si O O Si O O Si Si O Si O Si O O Si Si Si O O O O O Si O O O O O O O O O Si O O O Si O Si O Si O O O Si O Hf Hf Hf O O O O O O O O O O O O Hf Hf Hf O O Hf Hf Hf O Hf Hf O Hf Hf O O O O O Hf O O O Hf Hf O Hf O O O Hf O Hf O O O O O O O O Hf O O O O O O Hf Hf Hf O Hf O O O O O U O O O O O U O O O O O O U U", "tags": "1110001011101001010110000001010001111000110010010101001010110110100101012222112221122111111211222121212111221111211122122111122222122121222111221111111111111111", "positions_angstrom": [[2.964, 6.028, 13.706], [8.955, 5.278, 10.113], [4.991, 10.466, 10.559], [1.648, 9.165, 5.869], [3.771, 7.743, 5.491], [7.476, 1.032, 6.132], [0.037, 5.756, 14.499], [8.667, 5.42, 8.545], [7.536, 9.622, 15.978], [4.543, 0.025, 13.26], [3.828, 7.43, 13.724], [5.131, 8.196, 6.278], [8.147, 4.889, 12.561], [7.151, 5.95, 8.425], [3.136, 3.356, 7.434], [8.658, 0.155, 12.488], [9.757, 3.975, 6.523], [1.363, 9.106, 13.238], [4.71, 3.02, 7.406], [6.776, 3.937, 10.551], [1.997, 4.465, 9.586], [0.182, 9.459, 6.485], [2.316, 7.725, 6.187], [6.136, 0.165, 8.154], [9.752, 8.157, 6.148], [8.655, 4.036, 7.711], [6.038, 0.501, 6.594], [3.892, 4.967, 14.492], [9.465, 2.635, 5.718], [2.934, 5.404, 10.626], [4.958, 1.707, 6.468], [1.26, 6.576, 5.768], [10.224, 6.617, 6.333], [7.366, 8.075, 11.296], [2.433, 0.084, 15.831], [5.287, 3.359, 10.465], [9.768, 5.555, 15.905], [5.891, 5.716, 7.436], [1.317, 1.88, 8.736], [0.708, 3.971, 7.24], [6.412, 10.444, 9.731], [7.645, 5.182, 11.079], [0.189, 0.71, 8.895], [9.818, 6.382, 7.904], [10.408, 4.368, 13.602], [0.458, 9.828, 8.061], [9.933, 0.17, 5.769], [9.283, 2.633, 11.698], [9.016, 1.282, 6.485], [4.305, 4.58, 10.755], [6.062, 6.858, 6.262], [10.185, 0.525, 10.412], [9.345, 1.273, 8.106], [4.539, 5.926, 8.328], [8.952, 8.173, 11.557], [2.402, 7.455, 7.797], [8.175, 9.651, 17.49], [9.585, 5.311, 5.594], [9.099, 3.646, 12.976], [5.047, 2.26, 11.637], [4.741, 8.423, 7.849], [2.944, 2.341, 14.588], [4.335, 0.811, 11.786], [5.104, 2.772, 8.951], [8.871, 1.126, 11.221], [5.697, 9.625, 5.772], [1.774, 3.389, 8.305], [6.83, 6.566, 11.062], [5.662, 4.224, 6.836], [7.893, 6.976, 17.904], [3.788, 7.325, 8.604], [7.499, 1.025, 10.321], [4.36, 4.462, 23.069], [7.86, 9.715, 23.087], [6.11, 1.798, 21.972], [7.86, 0.683, 21.695], [6.004, 4.623, 19.597], [9.53, 9.8, 19.664], [6.111, 8.42, 23.456], [4.361, 3.209, 21.484], [7.864, 8.464, 21.502], [2.658, 2.011, 19.82], [0.927, 7.231, 17.885], [6.108, 5.61, 23.502], [6.106, 0.364, 23.508], [9.942, 7.085, 13.766], [5.986, 2.15, 19.879], [0.79, 8.654, 19.358], [9.641, 0.766, 18.205], [7.94, 8.535, 19.308], [6.986, 0.582, 15.572], [4.36, 0.682, 21.687], [9.78, 5.945, 17.869], [0.884, 3.426, 19.345], [4.359, 9.716, 23.084], [0.859, 0.683, 21.688], [0.86, 4.464, 23.075], [7.704, 3.331, 19.367], [4.362, 8.462, 21.501], [2.649, 6.02, 18.281], [7.858, 4.462, 23.073], [4.236, 10.007, 17.733], [2.61, 0.366, 23.505], [4.309, 4.756, 17.522], [8.773, 9.213, 14.992], [9.649, 7.269, 19.785], [2.611, 7.052, 21.982], [9.606, 3.17, 23.448], [9.601, 2.046, 19.851], [3.733, 2.292, 17.497], [4.32, 3.25, 19.305], [2.463, 0.678, 17.933], [9.613, 8.422, 23.458], [5.235, 8.755, 13.973], [8.268, 2.837, 14.077], [0.73, 9.995, 17.817], [7.86, 5.938, 21.689], [9.609, 1.801, 21.976], [6.168, 7.271, 19.807], [9.611, 7.053, 21.983], [2.612, 5.611, 23.502], [6.276, 8.619, 15.653], [2.728, 4.586, 19.682], [2.724, 0.962, 11.877], [5.94, 3.14, 15.584], [2.611, 3.171, 23.44], [0.855, 3.21, 21.49], [9.611, 0.366, 23.509], [2.61, 1.799, 21.971], [7.859, 3.21, 21.487], [0.262, 0.696, 13.912], [9.61, 5.611, 23.502], [0.861, 5.935, 21.688], [2.551, 9.858, 19.568], [0.86, 8.461, 21.501], [6.11, 5.946, 18.157], [0.86, 9.717, 23.083], [6.11, 7.053, 21.981], [6.109, 3.168, 23.442], [4.043, 3.494, 15.805], [7.495, 4.383, 17.524], [9.537, 4.494, 19.275], [4.361, 5.935, 21.684], [2.61, 8.423, 23.455], [1.627, 6.086, 14.644], [7.759, 2.509, 16.029], [4.409, 7.203, 17.92], [0.842, 1.988, 17.973], [3.251, 6.964, 10.111], [6.245, 9.757, 19.529], [6.58, 8.56, 12.636], [2.193, 0.552, 13.953], [2.465, 5.629, 12.174], [6.985, 8.953, 9.986], [7.769, 1.816, 18.046], [2.604, 7.339, 19.846], [1.101, 4.754, 17.793], [9.454, 1.686, 16.247], [4.477, 8.92, 19.309], [9.852, 9.1, 13.26]]}, "structure_after_r2SCAN": {"cell_angstrom": [10.5, 10.5, 29.0], "elements": "Si O O O O O Si Si Si O O Si O O O O Si O Si O O Si Si O O O Si O O Si O O Si Si O Si O Si O O Si Si Si O O O O O Si O O O O O O O O O Si O O O Si O Si O Si O O O Si O Hf Hf Hf O O O O O O O O O O O O Hf Hf Hf O O Hf Hf Hf O Hf Hf O Hf Hf O O O O O Hf O O O Hf Hf O Hf O O O Hf O Hf O O O O O O O O Hf O O O O O O Hf Hf Hf O Hf O O O O O U O O O O O U O O O O O O U U", "tags": "1110001011101001010110000001010001111000110010010101001010110110100101012222112221122111111211222121212111221111211122122111122222122121222111221111111111111111", "positions_angstrom": [[3.091, 5.678, 13.646], [8.924, 5.266, 10.121], [4.89, 10.422, 10.405], [1.648, 9.165, 5.869], [3.771, 7.743, 5.491], [7.476, 1.032, 6.132], [0.257, 5.418, 14.254], [8.667, 5.42, 8.545], [7.377, 8.585, 15.575], [4.38, -0.072, 13.049], [3.73, 7.171, 13.825], [5.131, 8.196, 6.278], [8.176, 4.761, 12.556], [7.151, 5.95, 8.425], [3.136, 3.356, 7.434], [8.711, -0.062, 12.467], [9.757, 3.975, 6.523], [1.484, 9.129, 12.438], [4.71, 3.02, 7.406], [6.826, 3.792, 10.549], [2.008, 4.451, 9.574], [0.182, 9.459, 6.485], [2.316, 7.725, 6.187], [6.136, 0.165, 8.154], [9.752, 8.157, 6.148], [8.655, 4.036, 7.711], [6.038, 0.501, 6.594], [4.095, 4.47, 14.076], [9.465, 2.635, 5.718], [2.963, 5.369, 10.596], [4.958, 1.707, 6.468], [1.26, 6.576, 5.768], [10.224, 6.617, 6.333], [7.0, 7.885, 11.34], [2.797, -0.658, 15.221], [5.304, 3.319, 10.458], [9.701, 5.368, 15.452], [5.891, 5.716, 7.436], [1.317, 1.88, 8.736], [0.708, 3.971, 7.24], [6.351, 10.304, 9.697], [7.625, 5.075, 11.086], [0.189, 0.71, 8.895], [9.818, 6.382, 7.904], [10.533, 4.077, 13.338], [0.458, 9.828, 8.061], [9.933, 0.17, 5.769], [9.178, 2.439, 11.691], [9.016, 1.282, 6.485], [4.338, 4.55, 10.747], [6.062, 6.858, 6.262], [10.184, 0.425, 10.398], [9.345, 1.273, 8.106], [4.539, 5.926, 8.328], [8.619, 7.847, 11.61], [2.402, 7.455, 7.797], [8.124, 8.807, 17.006], [9.585, 5.311, 5.594], [9.089, 3.482, 12.938], [5.064, 2.189, 11.601], [4.741, 8.423, 7.849], [2.39, 1.963, 14.419], [4.289, 0.773, 11.628], [5.104, 2.772, 8.951], [8.837, 0.931, 11.208], [5.697, 9.625, 5.772], [1.774, 3.389, 8.305], [6.63, 6.337, 11.09], [5.662, 4.224, 6.836], [7.769, 6.109, 17.432], [3.788, 7.325, 8.604], [7.471, 0.81, 10.335], [4.236, 3.66, 22.517], [7.736, 8.913, 22.535], [5.986, 0.996, 21.42], [7.736, -0.119, 21.142], [5.893, 3.88, 19.029], [9.447, 9.026, 19.117], [5.987, 7.619, 22.904], [4.237, 2.408, 20.932], [7.739, 7.662, 20.949], [2.518, 1.233, 19.232], [0.86, 6.542, 17.392], [5.984, 4.808, 22.949], [5.982, -0.438, 22.956], [10.593, 6.799, 13.376], [5.834, 1.375, 19.326], [0.724, 7.946, 18.837], [9.551, -0.023, 17.648], [7.832, 7.73, 18.806], [6.595, -0.549, 15.056], [4.236, -0.12, 21.135], [9.719, 5.281, 17.429], [0.723, 2.635, 18.772], [4.235, 8.915, 22.532], [0.735, -0.118, 21.135], [0.736, 3.662, 22.522], [7.538, 2.517, 18.815], [4.238, 7.66, 20.948], [2.505, 5.284, 17.733], [7.734, 3.66, 22.52], [4.236, 9.298, 17.234], [2.486, -0.435, 22.953], [4.161, 4.046, 16.991], [8.525, 8.192, 14.506], [9.563, 6.498, 19.239], [2.487, 6.25, 21.429], [9.482, 2.368, 22.895], [9.513, 1.262, 19.28], [3.686, 1.585, 16.967], [4.189, 2.51, 18.778], [2.411, -0.039, 17.358], [9.489, 7.621, 22.905], [4.991, 8.651, 14.129], [8.34, 2.733, 14.143], [0.689, 9.264, 17.244], [7.736, 5.136, 21.137], [9.485, 0.999, 21.424], [6.027, 6.506, 19.244], [9.487, 6.252, 21.43], [2.488, 4.809, 22.95], [6.104, 7.599, 15.469], [2.575, 3.823, 19.115], [2.682, 1.014, 11.627], [5.618, 2.068, 14.806], [2.487, 2.369, 22.887], [0.731, 2.408, 20.938], [9.487, -0.436, 22.956], [2.486, 0.998, 21.418], [7.735, 2.409, 20.935], [0.129, -0.455, 14.25], [9.486, 4.809, 22.95], [0.737, 5.133, 21.136], [2.488, 9.128, 19.0], [0.736, 7.659, 20.948], [5.953, 5.193, 17.57], [0.736, 8.915, 22.531], [5.986, 6.251, 21.428], [5.984, 2.367, 22.889], [3.933, 2.898, 15.304], [7.097, 3.364, 16.846], [9.315, 3.682, 18.633], [4.237, 5.134, 21.131], [2.486, 7.621, 22.902], [1.84, 5.438, 14.742], [7.382, 1.563, 15.539], [4.258, 6.474, 17.397], [0.727, 1.247, 17.337], [3.266, 6.941, 10.115], [6.157, 8.978, 19.011], [6.132, 8.413, 12.58], [2.116, 0.162, 13.511], [2.448, 5.514, 12.136], [6.806, 8.774, 9.991], [7.615, 0.932, 17.565], [2.507, 6.589, 19.312], [0.923, 4.03, 17.271], [9.084, 0.749, 15.685], [4.378, 8.152, 18.783], [9.819, 8.684, 13.001]]}, "run_times": ["melt and quench of 2 cells with the learned potential PET-MAD, 64 runs (160 atoms): 1,976 to 4,891 s each on 4 vCPUs (AMD EPYC, Intel Xeon).", "r²SCAN relaxation, 128 runs (160 atoms): 357 to 4,882 s each on 16 vCPUs (AMD EPYC, Intel Xeon).", "HSE06 single point, 4 runs (160 atoms): 571 to 777 s each on 16 vCPUs (AMD EPYC)."]}